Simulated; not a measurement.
{"formula": "BiTaO4", "space_group": "Pnna", "property": "the gap in a hybrid whose exact exchange follows the crystal's screening at every distance", "method": {"name": "a range-separated dielectric-dependent hybrid, starting from the crystal as relaxed in r²SCAN", "program": "dft", "run_in": "DD-RSH-CAM with spin–orbit coupling", "in_general": "DD-RSH-CAM (Chen et al., 2018, Phys. Rev. Materials 2, 073803) has full exact exchange at short range, and at long range a share 1/ε∞, by r²SCAN. Elements beyond Ni bring spin–orbit coupling, except beside some lanthanides. Zero-point motion is omitted. On 37 semiconductors without O or Cu, at measured cells, its mean error was 0.16 eV, and plain HSE06's 0.22. Many oxides' gaps are 0.5 to 1 eV too wide. The DFT code gives the permittivity, the screening and the levels. Our own scripts fit the range, and find the band edges, taking levels between the k-mesh's points from a like hybrid of shorter range.", "caveats": ["Where a band edge is made of d levels whose shell isn't full, DD-RSH-CAM's gap can be far too wide: by 1 to 3 eV in the monoxides from MnO to NiO (Liu et al., 2020, J. Phys.: Condens. Matter 32, 015502). In our tests it is 0.7 eV too wide in TiO₂, whose shell is empty, and in LiCoO₂, whose cobalt has no moment, it is 6.5 eV where HSE06 gives 4.2."]}, "notes": ["The DFT code calculated the crystal as relaxed in r²SCAN, with no atom moved, and made its orbitals self-consistent in the dielectric-dependent hybrid DD-RSH-CAM. Here its share of exact exchange falls from 100% at short range to 18.7% at long range, and the rest is PBE's. The share is half way down when two electrons are 0.35 Å apart.", "Where a band edge is made of d levels whose shell isn't full, DD-RSH-CAM's gap can be far too wide: by 1 to 3 eV in the monoxides from MnO to NiO (Liu et al., 2020, J. Phys.: Condens. Matter 32, 015502). In our tests it is 0.7 eV too wide in TiO₂, whose shell is empty, and in LiCoO₂, whose cobalt has no moment, it is 6.5 eV where HSE06 gives 4.2."], "values": {"band_gap_by_DD-RSH-CAM_in_eV": 4.96, "excess_of_the_least_direct_gap_over_the_band_gap_by_DD-RSH-CAM_in_eV": 0.05, "electronic_permittivity_by_r²SCAN": 5.35, "inverse_range_of_the_screening_in_Å⁻¹": 1.35}, "structure": {"cell": {"a": 5.66, "b": 11.8, "c": 4.984}, "sites": [["Bi", "4c", 0.25, 0, 0.2209], ["Ta", "4d", 0.6363, 0.25, 0.25], ["O", "8e", 0.0848, 0.0977, 0.9123], ["O", "8e", 0.1435, 0.6959, 0.0059]], "relaxed_in": "r²SCAN", "starting_structure": "a measured one from the Crystallography Open Database"}, "notes_on_the_results": {"notes": ["The share at long range is the inverse of the electronic permittivity, which by perturbation theory in r²SCAN is 5.35, the mean of the principal values 5.20, 5.36 and 5.50.", "The inverse range, μ = 1.35 Å⁻¹, is fitted to the screening, as calculated at 1376 wavevectors in the random-phase approximation on r²SCAN's bands.", "Band gap in DD-RSH-CAM, with spin–orbit coupling: 4.96 eV, indirect, from a point near k = (0, 0, 0.33) to Γ. The least direct gap is 5.01 eV, at Γ. Without the coupling the band gap is 5.22 eV. Here k is in the reciprocal axes of the conventional cell."]}, "run_times": {"this_calculation": ["r²SCAN DFPT permittivity and Born charges with their ground state (24 atoms, 24 k-points, 6×6×6 k-mesh for the field's response in a reduced basis): 1.8 min on 16 vCPUs (AMD EPYC).", "RPA@r²SCAN dielectric matrix at one q-point with its ground state (24 atoms, 2 k-points, 1,389 empty bands, 150 eV screening cutoff): 70 s on 16 vCPUs (AMD EPYC).", "DD-RSH-CAM single point (24 atoms, 18 k-points): 46 s on 16 vCPUs (AMD EPYC).", "DD-RSH-CAM's screened stand-in single point with band energies (24 atoms, 18 k-points, bands at 7 k-points): 3.5 min on 16 vCPUs (Intel Xeon).", "DD-RSH-CAM+SOC single point (24 atoms, 18 k-points): 11 min on 16 vCPUs (Intel Xeon).", "DD-RSH-CAM's screened stand-in+SOC single point with band energies (24 atoms, 18 k-points, bands at 1 k-point): 11 min on 32 vCPUs (AMD EPYC).", "Together these used 11 vCPU-hours."]}}